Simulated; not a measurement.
{"formula": "Ca3Ga2Ge4O14", "space_group": "C2", "property": "elastic stiffness", "method": {"name": "r²SCAN, from the stresses under strains of about 1% with the atoms relaxed, at 0 K", "program": "dft", "known_error": "In our tests of r²SCAN on semiconductors and insulators without moments, the bulk modulus was typically 6% from the measured one (167 crystals), and the shear modulus 4%, mostly too high (57)."}, "notes": ["The constants are the independent ones, in Voigt's notation, with x along a and y in the plane of a and b.", "The first three moduli are a polycrystal's, as Hill's means of Reuss's and Voigt's bounds, and they give the sound speeds and the Debye temperature. The hydrostatic bulk modulus is a single crystal's, in the limit of zero pressure. The minimum conductivity is Cahill's estimate of what vibrations alone would carry in the same solid fully disordered, at high temperature, and isn't the crystal's.", "An elastically stable crystal can still have unstable vibrations.", "The remaining notes are on the crystal's structure and ground state.", "The gap in r²SCAN is typically 20 to 30% too narrow, by our tests."], "values": {"bulk_modulus_GPa": 117, "shear_modulus_GPa": 43.1, "young_modulus_GPa": 115, "poisson_ratio": 0.34, "elastically_stable": true, "elastic_constants_GPa": {"C11": 158, "C12": 95.1, "C13": 83.8, "C22": 161, "C23": 73.9, "C33": 242, "C44": 40.5, "C55": 45.0, "C66": 38.7, "C15": -9.3, "C25": 6.6, "C35": 4.3, "C46": 7.1}, "density_g_per_cm3": 4.57, "hydrostatic_bulk_modulus_GPa": 116, "bulk_modulus_bounds_GPa": [116, 119], "shear_modulus_bounds_GPa": [40.7, 45.4], "universal_anisotropy_index": 0.6, "bulk_over_shear_modulus": 2.73, "young_moduli_along_x_y_z_GPa": [90.4, 98.0, 192], "linear_compressibilities_along_x_y_z_per_TPa": [3.22, 3.41, 1.97], "longitudinal_sound_speed_km_per_s": 6.18, "transverse_sound_speed_km_per_s": 3.07, "mean_sound_speed_km_per_s": 3.45, "debye_temperature_K": 445, "minimum_lattice_thermal_conductivity_W_per_m_K": 1.3}, "structure": {"cell": {"a": 13.868, "b": 8.166, "c": 4.97, "beta": 91.39}, "sites": [["Ca", "2a", 0, 0, 0], ["Ca", "4c", 0.2137, 0.3821, 0.9998], ["Ga", "4c", 0.1141, 0.7143, 0.4829], ["Ge", "2a", 0, 0.5912, 0], ["Ge", "2b", 0, 0.345, 0.5], ["Ge", "4c", 0.1688, 0.0919, 0.4663], ["O", "4c", 0.0351, 0.7608, 0.7634], ["O", "4c", 0.0681, 0.4384, 0.7556], ["O", "4c", 0.0713, 0.2045, 0.3127], ["O", "4c", 0.1095, 0.5579, 0.2168], ["O", "4c", 0.1539, 0.9033, 0.2997], ["O", "4c", 0.1651, 0.089, 0.8101], ["O", "4c", 0.2308, 0.6812, 0.6817]], "relaxed_in": "r²SCAN", "starting_structure": "a calculated one from the Materials Project"}, "ground_state": {"method": "r²SCAN", "program": "dft", "energy_above_hull_meV_per_atom": 31, "magnetic_order": "none"}, "run_times": {"this_property": ["r²SCAN relaxation in a fixed cell for the elastic constants, 9 runs (23 atoms, 72 k-points): from 58 s (5 steps) to 4.2 min (6 steps) on 4 vCPUs, summing to 17 min."]}}